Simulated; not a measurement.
{"formula": "Ag2Sc2GeO6", "space_group": "C2/m", "property": "orbital make-up of the electronic states", "method": {"name": "r²SCAN, with Löwdin's projections of the states", "program": "our DFT code", "known_error": "In our tests on 61 crystals, our DFT code and VASP agreed within 0.05 eV on a centre and 1 point on a share nine times in ten, but another choice of orbitals often changes a share by 10 to 60% of itself, and typically moves a centre by 0.1 eV, or by 0.3 for an early metal's d and 0.7 for a metal's p."}, "notes": ["Our DFT code projects the states on free atoms' orbitals, made orthogonal by Löwdin's method, and our own script averages over energy, so counts and shares are approximate.", "A shell's centre is the mean energy of the middle 80% of its filled states, over all its element's atoms, and its marks are the means around their 10% and 90% points. Its count includes its share of the bonds, so a formally empty shell has one too.", "What a shell has below the lowest energy that is counted, as in the 2s bands of N, O and F, is left out, so its count can be short.", "Energies are from the valence-band top, and states are counted down to −12 eV, or −17 for Ge 4s. A shell may have gaps between its marks, so its centre is a mean and needn't be a level. Weight in a distant band can pull a mark far out, and the centre too.", "The shares of the highest filled and the lowest empty state are means over any states that are degenerate with them. Those within 0.3 eV can differ, since a flatter band nearby can outweigh that state.", "The d shell of Sc is wide enough to take in part of the neighbours' states, so its weight in the filled states can be too high.", "The remaining notes are on the crystal's structure and ground state.", "r²SCAN puts Cu's and Ag's filled d levels too high, so such a compound's gap is typically 0.8 to 1.5 eV too narrow, and can close."], "caution": "Some of these results are doubtful; see the notes after them.", "values": {"filled_shells": {"Ag 4d": {"electrons_per_atom": 9.7, "centre_eV": -2.73, "lower_mark_eV": -4.4, "upper_mark_eV": -1.3}, "Sc 3d": {"electrons_per_atom": 1.2, "centre_eV": -3.63, "lower_mark_eV": -5.9, "upper_mark_eV": -1.8}, "Ge 4s": {"electrons_per_atom": 0.6, "centre_eV": -8.17, "lower_mark_eV": -8.3, "upper_mark_eV": -6.2}, "Ge 4p": {"electrons_per_atom": 0.9, "centre_eV": -5.41, "lower_mark_eV": -6.2, "upper_mark_eV": -3.5}, "O 2p": {"electrons_per_atom": 5.0, "centre_eV": -3.39, "lower_mark_eV": -5.9, "upper_mark_eV": -1.6}}, "shares_within_0.3_eV_of_the_valence_band_top_percent": {"Ag 4d": 56, "O 2p": 32, "Sc 3d": 2, "the rest": 10}, "shares_within_0.3_eV_of_the_conduction_band_bottom_percent": {"O 2p": 17, "Ag 4d": 14, "Ge 4s": 4, "Sc 3d": 2, "the rest": 63}, "shares_of_the_highest_filled_state_percent": {"Ag 4d": 54, "O 2p": 36, "Sc 3d": 1, "the rest": 8}, "shares_of_the_lowest_empty_state_percent": {"Ag 4d": 16, "O 2p": 15, "Ge 4s": 4, "Sc 3d": 1, "the rest": 64}}, "structure": {"cell": {"a": 5.334, "b": 9.336, "c": 6.272, "beta": 99.34}, "sites": [["Ag", "4g", 0, 0.1589, 0], ["Sc", "4h", 0, 0.3379, 0.5], ["Ge", "2c", 0, 0, 0.5], ["O", "4i", 0.3304, 0, 0.6522], ["O", "8j", 0.1175, 0.1554, 0.3346]], "relaxed_in": "r²SCAN", "starting_structure": "a calculated one from the Alexandria database"}, "ground_state": {"method": "r²SCAN", "program": "our DFT code", "energy_above_hull_meV_per_atom": 88, "magnetic_order": "none"}, "notes_on_the_results": {"notes": ["The rest of the states lies in shells that aren't named, such as most elements' outer s, or in no orbital, as between the atoms. At the conduction-band bottom it is so large that the named shells are a poor description. Most metals' empty p shells aren't projected on, so their neighbours' counts and shares take in part of that weight."]}, "run_times": {"this_property": ["Our DFT code, r²SCAN single point with density of states (11 atoms, 144 k-points, 1,296-point k-mesh for the density of states): 19 s on 16 vCPUs (AMD EPYC)."]}}